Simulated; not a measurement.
{"formula": "YCuAu4Ga2", "space_group": "R-3m", "property": "Bader charges", "method": {"name": "r²SCAN, with Bader's analysis of the density", "program": "our DFT code", "known_error": "In our tests on over 100 crystals, our DFT code's and VASP's mean charges of an element differed by 0.01 e in the median, and by about 0.3 e at most, in perchlorates, where our DFT code's match a calculation with all the electrons."}, "notes": ["Sites are numbered by element in the order of the structure's list, and are given only where an element's atoms differ by 0.05 e or more.", "A Bader charge is not an oxidation state: in a salt it's usually smaller, and in an alloy it also counts how the atoms share the space.", "Our own script averages the atoms' charges, and gives any maximum of the density on a bond between two like atoms of a non-metal or metalloid to those atoms.", "Electrons between the atoms, as in an electride, count as an atom's unless the density has a maximum there.", "The values leave out spin–orbit coupling."], "structure": {"cell": {"a": 4.39, "c": 25.969}, "sites": [["Y", "3a", 0, 0, 0], ["Cu", "3b", 0, 0, 0.5], ["Au", "6c", 0, 0, 0.1348], ["Au", "6c", 0, 0, 0.3968], ["Ga", "6c", 0, 0, 0.2435]], "relaxed_in": "r²SCAN", "starting_structure": "a calculated one from the Alexandria database"}, "values": {"mean_charges_e": {"Y": 1.86, "Cu": 0.35, "Au": -0.83, "Ga": 0.55}, "charges_of_unlike_sites_e": {"Au1": -0.53, "Au2": -1.12}, "mean_basin_volumes_Å3": {"Y": 15.3, "Cu": 11.0, "Au": 22.5, "Ga": 14.1}}, "ground_state": {"method": "r²SCAN", "program": "our DFT code", "energy_above_hull_meV_per_atom": 60, "magnetic_order": "none"}, "run_times": {"this_property": ["Our DFT code, r²SCAN single point with Bader charges (8 atoms, 722 k-points): 30 s on 4 vCPUs (AMD EPYC)."]}}